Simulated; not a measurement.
{"material": "P6₃/mmc V₂AlC(0001) on Pnma GeSe(100)", "family": "metals on semiconductors and insulators", "design": {"substrate": "GeSe", "film": "V2AlC", "fit": 1}, "method": "One abrupt interface between two stoichiometric slabs in vacuum, at 0 K, with the film strained to the substrate. Indices are on the axes of each space group's standard setting. Each crystal was relaxed beforehand in r²SCAN+rVV10 in VASP. The learned potential PET-MAD ranked its faces and endings, and with D3 chose the arrangement, and but for magnetic metals and some other magnets set the film's thinning and inner displacements and each slab's far face, which DFT holds as they are. r²SCAN+rVV10 in our DFT code (PAW, 480 eV, dipole correction) relaxed up to 6 Å on each side of the interface, and the same atoms of each slab alone, for up to three pairs of endings. The values are those of the pair with the highest work of separation less the cost of its two cuts, which is the potential's less what the bare slabs gain in DFT. Band edges are those of the unstrained bulk crystals in HSE06, plus any spin–orbit shift from r²SCAN in VASP, lined up by the atoms' potentials in each slab's middle, and followed to the interface along any field there.", "check_against_measurements": {"summary": "The barriers were compared with published measurements on 249 pairs, whatever face was measured and with a pair's two barriers related by its measured gap, and were 0.45 eV off for electrons and 0.53 for holes (root mean square), with the largest misses on wide gaps. Their differences between two substrates under one metal beat predicting none, though for electrons only narrowly without the gaps of over 5 eV, but those between two metals on one substrate didn't: they were 0.44 eV off against 0.38, though 70% of those measured at 0.2 eV or more had the right sign. The works were compared with those of 62 pairs, mostly from liquid drops on ceramics or glass and then raised by 28% (the median by which the solid metals' calculated surface energies exceed their liquids' measured surface tensions), and were 0.76 J/m² too high on average, most of all on nitrides, SiC and diamond, and their differences were worse than predicting none (1.04 against 0.54 J/m²). The dipole is unchecked. Where two metals' barriers were calculated to differ by 0.65 eV or more, the measured difference was typically a third of that, so a ranking of metals is the calculation's, and may not hold in real contacts. The 25 electron barriers that were calculated at 0.6 eV or less, with 1.5 eV or more for holes, were 0.5 eV too low on average. About a fifth of the library was added after this comparison: most of its magnets, ordered alloys and semimetals, every crystal of over 24 atoms, and those with Pr, Nd or a noble gas. Eleven electron barriers with those metals, seven of them Cr's, were then 0.77 eV off, or 0.43 without Cr on BN, which was 2.2 eV too low. Three more were stopped unfinished.", "properties": {"electron barrier": {"bar": "missed, with an error in a change of substrate of 0.63 eV, against a bar of 0.40 and 1.31 for predicting no change", "least_change_taken_as_resolved": "0.65 eV"}, "hole barrier": {"bar": "missed, with an error in a change of substrate of 0.80 eV, against a bar of 0.40 and 1.71 for predicting no change", "least_change_taken_as_resolved": "0.8 eV"}}, "failed": {"a barrier's change between two metals on one substrate": "an error of 0.44 eV, against a bar of 0.40 and 0.38 for predicting no change", "work of separation": "an error in a change of 1.04 J/m², against a bar of 0.45 and 0.54 for predicting no change"}}, "known_limit": "Against measurements of liquid metals on crystals with a gap, this method's works of separation did worse than predicting no change. They are those of ideal, clean faces, and can be many times the measured ones, above all on diamond, SiC and nitrides.", "warnings": ["Nothing tests how far the two crystals would react in time, or whether this interface could be grown. Other faces, endings or oxygen contents can give very different values."], "caution": "Some of these results are doubtful; see the notes after them.", "substrate": {"formula": "GeSe", "space_group": "Pnma", "lattice_lengths_A": [10.904, 3.785, 4.571], "face": "(100)", "cells_in_the_ending": 1, "outer_planes_before_relaxing": "GeSe, GeSe at 2.6 Å", "on_the_relaxed_bare_face": "each element's outermost atom lies at a depth of 0.0 Å for Ge and 0.2 Å for Se", "hse06_gap_eV": 1.33, "r2scan_rvv10_gap_without_spin_orbit_coupling_eV": 1.04, "spin_orbit_coupling_included": true, "bare_ionisation_energy_eV": 4.96, "bare_electron_affinity_eV": 3.63}, "film": {"formula": "V2AlC", "space_group": "P6_3/mmc", "lattice_lengths_A": [2.88, 2.88, 13.097], "face": "(0001)", "cells_in_the_ending": 1, "outer_planes_before_relaxing": "V, C at 1.1 Å, V at 2.3 Å", "on_the_relaxed_bare_face": "each element's outermost atom lies at a depth of 0.0 Å for V, 1.1 Å for C and 4.4 Å for Al", "note": "The lattice lengths are the unstrained crystal's, and the bare levels the strained film's.", "bare_work_function_eV": 4.96}, "fit": "10 cells of V₂AlC(0001) on 4 of GeSe(100), with [5-4-10] along [010], in 69.2 Å² and 160 atoms; the film is strained by +1.3% and −4.9% in the plane and +1.1% along its normal", "values": {"electron_barrier_eV": 0.06, "hole_barrier_eV": 1.27, "work_of_separation_J_per_m2": 2.9, "shortest_distance_across_A": 2.42, "interface_dipole_eV": 1.27}, "standard_errors": {"electron_barrier_eV": 0.2, "hole_barrier_eV": 0.2, "interface_dipole_eV": 0.2}, "definitions": {"electron_barrier_eV": "The substrate's conduction edge less the Fermi level.", "hole_barrier_eV": "The Fermi level less the substrate's valence edge.", "work_of_separation_J_per_m2": "The energy to part the interface into two relaxed slabs, with the film still strained.", "shortest_distance_across_A": "The shortest distance between an atom of the substrate and one of the film.", "interface_dipole_eV": "How far joining raises the film's levels against the substrate's, from where a common vacuum level puts them.", "standard_errors": "Rough allowances for tied endings, a field in a slab, charge in r²SCAN's bands or a semimetal's gap on the k-mesh. They aren't statistical, and leave out the method's own error."}, "search": ["the learned potential PET-MAD, with D3's dispersion, relaxed 32 placings of 2 pairs of endings, and has a work of separation of 3.30 J/m² for this one", "GeSe ends, before relaxing and in one cell of its face, in GeSe, GeSe at 2.6 Å", "V₂AlC ends, before relaxing and in one cell of its face, in V, C at 1.1 Å, V at 2.3 Å"], "other_endings": [], "bonding": "shortest distance across 2.42 Å (V–Se, the film's atom first); contacts within 1.17 times their covalent radii and 0.7 Å of both atoms' shortest: V–Se 17.3 per nm² at 2.42–2.80 Å, V–Ge 15.9 per nm² at 2.45–2.88 Å", "structure": {"cell_A": [[-7.571, 0.0, 0.0], [-3.785, -9.142, 0.0], [0.0, 0.0, 51.2]], "symbols": "Ge Se Se Ge Ge Se Se Ge Ge Se Se Ge Ge Se Se Ge Ge Se Se Ge Ge Se Se Ge Ge Se Se Ge Ge Se Se Ge Ge Se Se Ge Ge Se Se Ge Ge Se Se Ge Ge Se Se Ge Ge Se Se Ge Ge Se Se Ge Ge Se Se Ge Ge Se Se Ge Ge Se Se Ge Ge Se Se Ge Ge Se Se Ge Ge Se Se Ge Al V C V Al V C V Al V C V Al V C V Al V C V Al V C V Al V C V Al V C V Al V C V Al V C V Al V C V Al V C V Al V C V Al V C V Al V C V Al V C V Al V C V Al V C V Al V C V Al V C V", "substrate_atoms": 80, "positions_from_the_learned_potential_A": [[-4.74, -1.75, 6.61], [-6.63, -0.03, 6.82], [-4.73, -2.31, 9.08], [-6.63, -4.02, 9.3], [-4.73, -0.53, 12.13], [-6.62, -2.23, 12.4], [-4.73, -4.52, 14.62], [-6.62, -2.82, 14.89], [-4.73, -1.75, 17.58], [-6.62, -0.05, 17.85], [-4.73, -2.34, 20.08], [-6.62, -4.04, 20.34], [-4.73, -0.53, 23.03], [-6.62, -2.23, 23.3], [-4.73, -4.52, 25.53], [-6.62, -2.82, 25.8], [-4.57, -1.19, 28.83], [-10.47, -8.78, 29.01], [-5.26, -3.29, 31.51], [-8.16, -3.76, 31.32], [-0.95, -1.75, 6.61], [-2.84, -0.03, 6.82], [-8.52, -2.31, 9.08], [-2.84, -4.02, 9.3], [-0.95, -0.53, 12.13], [-2.84, -2.23, 12.4], [-8.52, -4.52, 14.62], [-2.84, -2.82, 14.89], [-0.95, -1.75, 17.58], [-2.84, -0.05, 17.85], [-8.52, -2.34, 20.08], [-2.84, -4.04, 20.34], [-0.95, -0.53, 23.03], [-2.84, -2.23, 23.3], [-8.52, -4.52, 25.53], [-2.84, -2.82, 25.8], [-1.06, -1.11, 28.01], [-6.56, -8.62, 28.67], [-1.57, -1.28, 31.62], [-2.96, -4.89, 31.45], [-4.74, -6.32, 6.61], [-6.63, -4.61, 6.82], [-4.73, -6.88, 9.08], [-6.63, -8.59, 9.3], [-4.73, -5.1, 12.13], [-6.62, -6.81, 12.4], [-4.73, -9.09, 14.62], [-6.62, -7.39, 14.89], [-4.73, -6.33, 17.58], [-6.62, -4.62, 17.85], [-4.73, -6.91, 20.08], [-6.62, -8.61, 20.34], [-4.73, -5.1, 23.03], [-6.62, -6.81, 23.3], [-4.73, -9.09, 25.53], [-6.62, -7.39, 25.8], [-4.8, -6.07, 27.91], [-6.58, -4.64, 28.72], [-5.04, -7.1, 31.58], [-4.33, -0.79, 31.36], [-8.52, -6.32, 6.61], [-2.84, -4.61, 6.82], [-8.52, -6.88, 9.08], [-10.41, -8.59, 9.3], [-8.52, -5.1, 12.13], [-2.84, -6.81, 12.4], [-8.52, -9.09, 14.62], [-10.41, -7.39, 14.89], [-8.52, -6.33, 17.58], [-2.84, -4.62, 17.85], [-8.52, -6.91, 20.08], [-10.41, -8.61, 20.34], [-8.52, -5.1, 23.03], [-2.84, -6.81, 23.3], [-8.52, -9.09, 25.53], [-10.41, -7.39, 25.8], [-8.39, -6.06, 27.93], [-2.89, -4.69, 28.99], [-8.2, -6.68, 31.54], [-10.42, -9.04, 31.46], [-6.49, -0.03, 44.59], [-9.25, -7.94, 42.38], [-4.83, -0.31, 41.24], [-10.25, -9.14, 40.08], [-9.22, -7.9, 37.92], [-10.26, -9.13, 35.72], [-4.83, -0.32, 34.58], [-9.21, -7.93, 33.44], [-4.98, -7.34, 44.59], [-3.95, -6.11, 42.38], [-3.32, -7.63, 41.24], [-4.95, -7.31, 40.08], [-3.92, -6.07, 37.92], [-4.94, -7.32, 35.73], [-3.31, -7.62, 34.54], [-3.96, -6.09, 33.5], [-7.63, -8.26, 44.59], [-6.6, -7.02, 42.38], [-5.97, -8.54, 41.24], [-7.6, -8.23, 40.08], [-6.57, -6.99, 37.92], [-7.59, -8.24, 35.74], [-5.97, -8.52, 34.57], [-6.62, -7.0, 33.45], [-4.6, -4.6, 44.59], [-3.58, -3.37, 42.38], [-2.94, -4.88, 41.24], [-4.57, -4.57, 40.08], [-3.54, -3.33, 37.92], [-4.58, -4.58, 35.77], [-2.94, -4.87, 34.65], [-3.61, -3.39, 33.49], [-7.25, -5.52, 44.59], [-6.23, -4.28, 42.38], [-5.59, -5.8, 41.24], [-7.22, -5.48, 40.08], [-6.19, -4.25, 37.92], [-7.21, -5.5, 35.77], [-5.6, -5.78, 34.58], [-6.28, -4.22, 33.51], [-9.9, -6.43, 44.59], [-8.88, -5.19, 42.38], [-8.24, -6.71, 41.24], [-9.87, -6.4, 40.08], [-8.84, -5.16, 37.92], [-9.88, -6.41, 35.75], [-8.24, -6.72, 34.64], [-8.88, -5.2, 33.49], [-6.87, -2.77, 44.59], [-5.85, -1.54, 42.38], [-5.21, -3.05, 41.24], [-6.84, -2.74, 40.08], [-5.81, -1.5, 37.92], [-6.83, -2.72, 35.78], [-5.22, -3.06, 34.65], [-5.82, -1.56, 33.44], [-1.95, -3.69, 44.59], [-8.5, -2.45, 42.38], [-7.86, -3.97, 41.24], [-1.92, -3.66, 40.08], [-8.46, -2.42, 37.92], [-1.93, -3.66, 35.8], [-7.87, -3.98, 34.69], [-8.52, -2.47, 33.61], [-1.57, -0.95, 44.59], [-4.33, -8.85, 42.38], [-7.48, -1.23, 41.24], [-1.54, -0.91, 40.08], [-4.29, -8.82, 37.92], [-1.52, -0.88, 35.76], [-7.47, -1.22, 34.59], [-4.36, -8.84, 33.36], [-4.22, -1.86, 44.59], [-3.2, -0.62, 42.38], [-2.56, -2.14, 41.24], [-4.19, -1.83, 40.08], [-3.16, -0.59, 37.92], [-4.2, -1.82, 35.76], [-2.57, -2.15, 34.66], [-3.16, -0.68, 33.5]], "relaxed_positions_A": [[-4.74, -1.75, 6.61], [-6.63, -0.03, 6.82], [-4.73, -2.31, 9.08], [-6.63, -4.02, 9.3], [-4.73, -0.53, 12.13], [-6.62, -2.23, 12.4], [-4.73, -4.52, 14.62], [-6.62, -2.82, 14.89], [-4.73, -1.75, 17.58], [-6.62, -0.05, 17.85], [-4.73, -2.34, 20.08], [-6.62, -4.04, 20.34], [-4.73, -0.53, 23.03], [-6.62, -2.23, 23.3], [-4.73, -4.52, 25.53], [-6.62, -2.82, 25.8], [-4.57, -1.2, 28.73], [-10.43, -8.78, 28.75], [-5.18, -3.39, 31.5], [-8.06, -3.71, 31.38], [-0.95, -1.75, 6.61], [-2.84, -0.03, 6.82], [-8.52, -2.31, 9.08], [-2.84, -4.02, 9.3], [-0.95, -0.53, 12.13], [-2.84, -2.23, 12.4], [-8.52, -4.52, 14.62], [-2.84, -2.82, 14.89], [-0.95, -1.75, 17.58], [-2.84, -0.05, 17.85], [-8.52, -2.34, 20.08], [-2.84, -4.04, 20.34], [-0.95, -0.53, 23.03], [-2.84, -2.23, 23.3], [-8.52, -4.52, 25.53], [-2.84, -2.82, 25.8], [-0.97, -1.1, 28.03], [-6.52, -8.6, 28.62], [-1.62, -1.22, 31.63], [-2.9, -4.84, 31.51], [-4.74, -6.32, 6.61], [-6.63, -4.61, 6.82], [-4.73, -6.88, 9.08], [-6.63, -8.59, 9.3], [-4.73, -5.1, 12.13], [-6.62, -6.81, 12.4], [-4.73, -9.09, 14.62], [-6.62, -7.39, 14.89], [-4.73, -6.33, 17.58], [-6.62, -4.62, 17.85], [-4.73, -6.91, 20.08], [-6.62, -8.61, 20.34], [-4.73, -5.1, 23.03], [-6.62, -6.81, 23.3], [-4.73, -9.09, 25.53], [-6.62, -7.39, 25.8], [-4.87, -6.1, 27.85], [-6.62, -4.64, 28.7], [-5.05, -7.02, 31.63], [-4.42, -0.94, 31.3], [-8.52, -6.32, 6.61], [-2.84, -4.61, 6.82], [-8.52, -6.88, 9.08], [-10.41, -8.59, 9.3], [-8.52, -5.1, 12.13], [-2.84, -6.81, 12.4], [-8.52, -9.09, 14.62], [-10.41, -7.39, 14.89], [-8.52, -6.33, 17.58], [-2.84, -4.62, 17.85], [-8.52, -6.91, 20.08], [-10.41, -8.61, 20.34], [-8.52, -5.1, 23.03], [-2.84, -6.81, 23.3], [-8.52, -9.09, 25.53], [-10.41, -7.39, 25.8], [-8.47, -6.05, 27.97], [-2.92, -4.74, 29.01], [-8.27, -6.83, 31.58], [-10.39, -9.07, 31.53], [-6.48, -0.0, 44.65], [-9.24, -7.91, 42.43], [-4.82, -0.28, 41.3], [-10.24, -9.11, 40.14], [-9.2, -7.87, 37.98], [-10.26, -9.12, 35.79], [-4.83, -0.31, 34.66], [-9.25, -7.91, 33.57], [-4.97, -7.32, 44.65], [-3.94, -6.08, 42.43], [-3.3, -7.6, 41.3], [-4.94, -7.29, 40.14], [-3.9, -6.05, 37.98], [-4.96, -7.31, 35.79], [-3.33, -7.61, 34.64], [-3.96, -6.08, 33.57], [-7.62, -8.23, 44.65], [-6.59, -7.0, 42.43], [-5.95, -8.51, 41.3], [-7.59, -8.2, 40.14], [-6.55, -6.96, 37.98], [-7.59, -8.23, 35.8], [-5.98, -8.51, 34.61], [-6.63, -6.98, 33.48], [-4.59, -4.57, 44.65], [-3.56, -3.34, 42.43], [-2.93, -4.86, 41.3], [-4.56, -4.54, 40.14], [-3.53, -3.3, 37.98], [-4.57, -4.58, 35.83], [-2.94, -4.85, 34.71], [-3.63, -3.39, 33.57], [-7.24, -5.49, 44.65], [-6.21, -4.25, 42.43], [-5.58, -5.77, 41.3], [-7.21, -5.46, 40.14], [-6.18, -4.22, 37.98], [-7.22, -5.49, 35.82], [-5.6, -5.78, 34.66], [-6.27, -4.24, 33.56], [-9.89, -6.4, 44.65], [-8.86, -5.17, 42.43], [-8.22, -6.68, 41.3], [-9.86, -6.37, 40.14], [-8.83, -5.13, 37.98], [-9.89, -6.38, 35.82], [-8.25, -6.7, 34.71], [-8.89, -5.19, 33.49], [-6.86, -2.75, 44.65], [-5.84, -1.51, 42.43], [-5.2, -3.03, 41.3], [-6.83, -2.71, 40.14], [-5.8, -1.47, 37.98], [-6.84, -2.73, 35.83], [-5.23, -3.05, 34.71], [-5.82, -1.55, 33.51], [-1.94, -3.66, 44.65], [-8.48, -2.42, 42.43], [-7.85, -3.94, 41.3], [-1.91, -3.63, 40.14], [-8.45, -2.39, 37.98], [-1.92, -3.64, 35.84], [-7.87, -3.96, 34.71], [-8.51, -2.46, 33.61], [-1.56, -0.92, 44.65], [-4.32, -8.82, 42.43], [-7.47, -1.2, 41.3], [-1.53, -0.89, 40.14], [-4.28, -8.79, 37.98], [-1.53, -0.87, 35.8], [-7.47, -1.21, 34.65], [-4.36, -8.84, 33.42], [-4.21, -1.83, 44.65], [-3.19, -0.6, 42.43], [-2.55, -2.11, 41.3], [-4.18, -1.8, 40.14], [-3.15, -0.56, 37.98], [-4.19, -1.81, 35.82], [-2.57, -2.14, 34.69], [-3.18, -0.67, 33.53]], "largest_force_eV_per_A": 0.054}, "notes_on_the_results": {"warnings": ["The Fermi level has reached r²SCAN's own conduction band, whose carriers hold it back, so the barriers are less sure. The edges are read just behind the relaxed atoms.", "The joined cell has rearranged, moving an atom of Ge in GeSe by 2.2 Å, and another search could end elsewhere.", "The calculated cell of GeSe differs in shape from its measured one by over 5%, so the fit and the strains may not be the real crystal's."]}, "run_times": ["structure search with the learned potential PET-MAD and D3 (160 atoms): 301 s on 16 vCPUs (AMD EPYC).", "r²SCAN+rVV10 potentials and edges of a bulk crystal in our DFT code (8 atoms): 7 s on 16 vCPUs (AMD EPYC).", "HSE06 band edges of a bulk crystal in our DFT code (8 atoms): 10 s on 16 vCPUs (AMD EPYC).", "r²SCAN+rVV10 relaxation of a slab in our DFT code, 3 runs (80 to 160 atoms): 57 to 574 s each on 16 vCPUs (AMD EPYC).", "r²SCAN+rVV10 single point of a slab in our DFT code (160 atoms): 259 s on 60 vCPUs (Intel Xeon).", "r²SCAN+rVV10 single point of a slab in our DFT code, 2 runs (80 atoms): 93 to 202 s each on 16 vCPUs (AMD EPYC)."]}